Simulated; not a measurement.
{"formula": "Zr4NiGe", "space_group": "P4/mcc", "property": "magnetic ground state among collinear orders", "method": {"name": "r²SCAN", "program": "dft", "known_error": "On metals with no moment on V to Ni or in an f shell in our tests, it told rightly whether a magnet has a net moment or is an antiferromagnet in 4 of 7, gave moments to 7 of 18 that have no magnetic order, and made weak magnets' moments several times too large. Its competing phases and elements may have used any of our builds. Put on one zero, their energies agreed within 0.13 meV per atom in nine of ten, but about one magnetic run in fifty ended in another state."}, "notes": ["The moments are spins alone, and a site's is that within a sphere whose radius is about 0.4 of its atom's shortest bond.", "This is the lowest state found from eight collinear starts."], "caution": "Some of these results are doubtful; see the notes after them.", "values": {"magnetic_order": "ferromagnetic", "kind_of_order_is_decided_in_this_method": false, "net_moment_μB_per_formula_unit": 0.29, "magnetisation_T": 0.029, "site_moments_μB": {"Zr": 0.04}, "spin_polarisation_at_fermi_level_percent": -12}, "structure": {"cell": {"a": 6.574, "c": 5.372}, "sites": [["Zr", "8m", 0.1529, 0.3333, 0], ["Ni", "2a", 0, 0, 0.25], ["Ge", "2c", 0.5, 0.5, 0.25]], "relaxed_in": "r²SCAN", "starting_structure": "a calculated one from the Alexandria database"}, "ground_state": {"method": "r²SCAN", "program": "dft", "energy_above_hull_meV_per_atom": 44}, "notes_on_the_results": {"notes": ["Its moments are too faint for the states to be ranked, so the kind of order isn't decided.", "The polarisation is averaged over about 0.1 eV, and is negative since it favours the minority spin.", "DFT often gives a metal weak moments that the real one lacks, so this one's may not be real."]}}